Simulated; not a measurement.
{"formula": "MgV4GaC2", "space_group": "P-6m2", "property": "orbital make-up of the electronic states", "method": {"name": "r²SCAN, with Löwdin's projections of the states", "program": "our DFT code", "known_error": "In our tests on 61 crystals, our DFT code and VASP agreed within 0.05 eV on a centre and 1 point on a share nine times in ten, but another choice of orbitals often changes a share by 10 to 60% of itself, and typically moves a centre by 0.1 eV, or by 0.3 for an early metal's d and 0.7 for a metal's p."}, "notes": ["Our DFT code projects the states on free atoms' orbitals, made orthogonal by Löwdin's method, and our own script averages over energy, so counts and shares are approximate.", "A shell's centre is the mean energy of the middle 80% of its filled states, over all its element's atoms, and its marks are the means around their 10% and 90% points. Its count includes its share of the bonds, so a formally empty shell has one too.", "Energies are from the Fermi level, and states are counted down to −17 eV. A shell may have gaps between its marks, so its centre is a mean and needn't be a level. Weight in a distant band can pull a mark far out, and the centre too.", "Densities of states are of both spins, and are converged to about 5%, except beside narrow peaks and in dips. Those at the Fermi level are averaged over about 0.1 eV, so beside a steep edge they take in its tail.", "The rest of the states lies in shells that aren't named, such as most elements' outer s, or in no orbital, as between the atoms. Most metals' empty p shells aren't projected on, so their neighbours' counts and shares take in part of that weight."], "values": {"filled_shells": {"V 3d": {"electrons_per_atom": 3.9, "centre_eV": -2.4, "lower_mark_eV": -6.2, "upper_mark_eV": -0.4}, "Ga 4s": {"electrons_per_atom": 1.2, "centre_eV": -6.55, "lower_mark_eV": -9.6, "upper_mark_eV": -3.1}, "Ga 4p": {"electrons_per_atom": 2.3, "centre_eV": -3.44, "lower_mark_eV": null, "upper_mark_eV": -1.4}, "C 2p": {"electrons_per_atom": 3.3, "centre_eV": -4.57, "lower_mark_eV": -6.0, "upper_mark_eV": -3.3}}, "states_at_the_fermi_level_per_eV_per_atom": 0.52, "mean_states_per_eV_per_atom_in_ranges_from_the_fermi_level": {"−1.5 to 0 eV": 0.6, "−0.3 to 0 eV": 0.63, "0 to 0.3 eV": 0.52, "0 to 1.5 eV": 0.79}, "shares_at_the_fermi_level_percent": {"V 3d": 87, "Ga 4p": 3, "C 2p": 2, "the rest": 7}, "states_at_the_fermi_level_per_eV_per_atom_of_its_element": {"V 3d": 0.9, "Ga 4s": 0.012, "Ga 4p": 0.14, "C 2p": 0.044}}, "structure": {"cell": {"a": 2.935, "c": 13.389}, "sites": [["Mg", "1a", 0, 0, 0], ["V", "2g", 0, 0, 0.3436], ["V", "2h", "1/3", "2/3", 0.182], ["Ga", "1d", "1/3", "2/3", 0.5], ["C", "2i", "2/3", "1/3", 0.2607]], "relaxed_in": "r²SCAN", "starting_structure": "a calculated one from the Open Quantum Materials Database"}, "ground_state": {"method": "r²SCAN", "program": "our DFT code", "energy_above_hull_meV_per_atom": 62, "magnetic_order": "none"}, "notes_on_the_results": {"notes": ["Part of Ga 4p lies far down, among the s bands, which pull its lower mark down to −8.1 eV, so that isn't given as a value.", "Within 1.5 eV of the Fermi level the density of states, per eV and atom and averaged over about 0.1 eV, is highest (1.17) at +1.25 eV. It stays above half of that from +0.23 to +1.48 eV. Within 1.5 eV of the Fermi level it is lowest (0.47) at −1.15 eV."]}, "run_times": {"this_property": ["Our DFT code, r²SCAN single point with density of states (8 atoms, 588 k-points, 3,380-point k-mesh for the density of states): 33 s on 4 vCPUs (AMD EPYC)."]}}